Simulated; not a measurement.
{"material": "amorphous SiO₂/largely crystalline HfO₂ with an oxide layer of 50% V and 50% W", "family": "dipole layers between amorphous silica and largely crystalline hafnia", "design": {"dopant": "V", "codopant": "W", "share": 50}, "added_cations_1e14_per_cm2": {"V": 3.63, "W": 3.63}, "method": "Learned potentials made this structure. NEP89 quenched the two films, and PET-MAD relaxed them, and then, with every mass set to 25 u, melted the middle of the stack at 5000 K, held it at 3200 K for 4.5 ps, cooled it to 1400 K in 9 ps and then to 100 K, and relaxed it. r²SCAN at 500 eV (PAW, Γ point, dipole correction) then relaxed it for up to 12 steps, towards 0.12 eV/Å. Atoms tagged 0 stayed where the potentials put them, and those tagged 2 moved as one body. The undoped stacks' and crystalline oxides' values were calculated beforehand in the DFT code, with the same PAW files. A threshold shift is the vacuum step of a blank, which is the same stack with a layer of HfO₂, less this stack's. Each film's order is measured by the strongest Bragg peak of its outermost 12 cations, which is 1 in a perfect crystal. With only that many atoms, even a glass has a sizeable peak by chance. They are mostly atoms that are held during the melt, so either film can be less ordered nearer the layer. A cell counts only if a chain of bonds to oxygen joins the silica to the hafnia. By our own rule, a bond is within 1.25 times the sum of two covalent radii, or 3.1 Å for Ag, Cd, Hg, Tl, Pb, Bi and Po. This test wasn't applied to the blank's cells, or to those of the check against measurements.", "check_against_measurements": "This method missed its check: for six elements, differences between mean shifts were 0.32 V off, where 0.25 was allowed and predicting no change gives 0.44. That supports a large change's direction, and not its size. The other quantities are unchecked. No measured shift was compared for V. No measured shift was compared for W.", "limits": "There is no silicon channel, gate metal or fixed charge, and the layer was put at the interface by hand. The potentials have no explicit long-range electrostatics. PET-MAD's energies favour large dipoles more than r²SCAN's do, so it probably exaggerates differences between layers. The slab's free faces can set its gap. The melt's height is fixed by an assumed volume for each oxide, which the added thickness mostly repeats.", "zero_of_the_shifts": "The blank only adds HfO₂ to HfO₂, which should shift nothing, yet its vacuum step lies 0.26 ± 0.05 V from that of the stack with no layer, for an unknown cause. So the zero of these shifts is unsure by about that much, and those from the blank were mostly more negative than the measured ones. This layer's mean shift is negative from the blank and positive from the stack with no layer, so the calculation doesn't show which way it moves a threshold.", "threshold_shift_of_all_cells_V": {"mean": -0.227, "standard_error": 0.069, "cells": 107, "mean_from_the_stack_with_no_layer": 0.031}, "r2SCAN": {"vacuum_step_hafnia_less_silica_eV": -0.739, "slab_gap_eV": 1.877, "highest_filled_state_shares": {"Si": 0.0, "O": 0.95, "Hf": 0.05, "W": 0.0, "V": 0.0}, "lowest_empty_state_shares": {"Si": 0.0, "O": 0.26, "Hf": 0.0, "W": 0.03, "V": 0.7}, "threshold_shift_V": -1.093, "largest_force_left_eV_per_angstrom": 0.099, "dopants": {"V": {"effective_coordination_number": 3.87, "oxygen_bond_angstrom": 1.726, "share_of_its_oxygens_on_Si": 0.47, "share_of_its_oxygens_on_Hf": 0.0}, "W": {"effective_coordination_number": 3.95, "oxygen_bond_angstrom": 1.791, "share_of_its_oxygens_on_Si": 0.18, "share_of_its_oxygens_on_Hf": 0.35}}, "strongest_Bragg_peak_of_the_outermost": {"Hf": 1.0, "Si": 0.52}, "fewest_bonds_to_cut_to_part_the_films": 5, "Si_O_Si_bridges": 42, "oxygens_on_one_Si": 12, "O_O_bonds": 0}, "structure_from_the_learned_potentials": {"cell_angstrom": [10.5, 10.5, 31.0], "elements": "Si O O O O Si O Si O O O O O O O O Si O O O O Si Si O Si Si Si Si O O O O O O O O O Si O O O Si Si O O O Si O Si Si Si Si O O Si O O O O O O O Si Si O O Si Si O Si O O Hf O O O Hf O O Hf O Hf Hf Hf O O O Hf Hf Hf O O O O O O O O O O O Hf O Hf Hf O O O Hf Hf O Hf O Hf O O O O O Hf Hf O O O O O Hf O O O O Hf Hf O Hf O O O O O O O Hf Hf O O W V O O O O O O V O O W O O O O O O O O O O W O V W O V", "tags": "111110011001101000000000011101110111111111001001100110110110101100000001212111111121211212121212122122221121111111212222212221112212211122221222111111111111111111111111111111", "positions_angstrom": [[1.664, 10.303, 11.996], [5.629, 2.947, 10.579], [8.266, 9.589, 13.088], [7.653, 9.135, 17.528], [4.194, 0.575, 10.42], [8.188, 0.898, 7.092], [1.486, 5.811, 5.443], [2.182, 1.403, 14.397], [3.812, 7.678, 14.241], [5.612, 6.841, 7.44], [10.018, 4.666, 8.702], [10.38, 3.35, 11.2], [7.301, 4.616, 11.858], [2.063, 1.444, 8.063], [8.834, 9.13, 10.557], [3.98, 1.221, 6.114], [5.26, 0.381, 6.685], [0.76, 6.857, 7.758], [5.217, 0.581, 8.286], [10.128, 4.132, 6.196], [8.543, 2.496, 7.419], [6.962, 6.324, 8.238], [1.515, 7.2, 6.352], [6.756, 0.891, 6.28], [4.861, 9.972, 9.394], [0.457, 4.84, 11.373], [9.419, 2.26, 10.527], [7.158, 8.443, 13.381], [9.312, 0.175, 6.118], [3.37, 2.859, 11.733], [9.732, 5.815, 11.788], [1.493, 4.636, 12.585], [3.102, 7.544, 6.566], [0.279, 9.474, 12.261], [1.459, 1.107, 12.971], [3.11, 9.686, 12.416], [6.245, 9.398, 10.022], [8.705, 8.004, 18.068], [1.566, 0.129, 10.387], [10.236, 1.644, 9.285], [6.549, 5.3, 9.486], [4.612, 1.899, 11.272], [1.259, 4.335, 6.156], [4.125, 8.691, 8.701], [1.321, 5.531, 10.154], [7.865, 5.227, 7.373], [2.407, 1.551, 6.433], [5.697, 8.896, 12.797], [8.308, 5.669, 12.543], [0.943, 5.465, 8.58], [9.067, 4.085, 7.451], [7.728, 9.166, 9.395], [10.022, 0.572, 17.758], [0.387, 9.993, 7.982], [9.267, 9.954, 11.882], [7.056, 2.38, 18.175], [1.448, 0.438, 5.737], [8.092, 3.024, 9.983], [8.604, 2.548, 15.586], [7.754, 7.709, 8.671], [9.12, 1.052, 11.569], [8.077, 10.421, 8.437], [6.865, 3.997, 10.435], [2.844, 3.823, 12.926], [0.643, 8.482, 5.8], [5.111, 9.277, 6.361], [0.287, 9.986, 6.359], [4.492, 8.036, 7.244], [2.027, 2.975, 5.699], [0.948, 0.635, 8.983], [1.867, 4.512, 7.66], [2.634, 2.969, 14.295], [8.464, 9.697, 24.018], [2.188, 9.968, 18.021], [4.584, 9.69, 25.504], [0.759, 9.638, 21.626], [10.248, 0.94, 21.438], [1.272, 0.891, 19.916], [8.72, 9.584, 21.913], [2.249, 6.172, 20.228], [10.199, 4.97, 16.709], [4.98, 7.896, 21.416], [0.63, 0.936, 25.115], [2.185, 9.48, 20.09], [7.349, 0.948, 23.735], [8.71, 6.303, 21.661], [4.132, 5.604, 15.934], [5.881, 0.943, 25.129], [7.367, 5.958, 20.059], [3.222, 6.182, 24.024], [3.446, 9.866, 21.717], [1.775, 9.684, 25.543], [5.96, 6.1, 21.621], [4.584, 6.185, 25.506], [3.476, 6.173, 21.902], [1.776, 6.181, 25.543], [6.222, 0.815, 19.836], [7.029, 6.197, 25.557], [1.779, 2.682, 25.542], [1.049, 7.851, 19.865], [4.634, 4.441, 23.541], [0.632, 7.934, 25.12], [4.63, 0.938, 23.543], [0.631, 4.434, 25.119], [2.19, 2.851, 20.081], [6.064, 2.605, 21.705], [4.587, 2.693, 25.498], [3.504, 4.462, 19.956], [7.59, 2.678, 20.292], [10.143, 7.93, 21.391], [3.466, 2.629, 21.861], [4.838, 0.965, 21.463], [1.016, 4.525, 19.9], [10.148, 4.463, 21.414], [9.877, 0.948, 23.531], [5.996, 9.733, 21.738], [9.881, 7.942, 23.536], [4.634, 7.933, 23.546], [9.834, 9.697, 25.489], [5.88, 4.444, 25.131], [8.467, 6.197, 24.024], [6.257, 4.257, 19.898], [7.352, 7.945, 23.738], [7.03, 2.695, 25.551], [7.026, 9.695, 25.548], [0.773, 6.218, 21.717], [4.863, 4.373, 21.434], [6.552, 7.942, 20.052], [2.103, 0.934, 23.727], [9.835, 6.192, 25.497], [0.774, 2.708, 21.589], [8.465, 2.698, 24.02], [3.22, 9.684, 24.026], [8.798, 2.716, 21.948], [7.499, 9.727, 20.319], [5.397, 0.316, 17.215], [9.878, 4.445, 23.535], [2.107, 7.932, 23.734], [7.352, 4.45, 23.74], [2.103, 4.433, 23.729], [3.97, 1.566, 19.544], [9.837, 2.693, 25.491], [5.883, 7.941, 25.133], [3.22, 2.685, 24.021], [3.586, 7.912, 19.969], [5.137, 8.23, 16.702], [7.647, 3.893, 15.158], [5.171, 4.918, 17.15], [1.244, 1.141, 15.696], [3.429, 0.42, 14.631], [8.587, 5.072, 14.045], [8.758, 4.325, 19.958], [9.106, 8.546, 19.581], [3.809, 5.111, 13.277], [4.635, 10.211, 13.459], [7.598, 7.096, 12.606], [1.895, 6.182, 17.964], [5.409, 1.709, 18.235], [4.623, 3.213, 17.444], [10.061, 7.817, 17.105], [8.12, 6.541, 18.285], [8.764, 0.949, 20.092], [5.168, 1.144, 12.635], [5.174, 5.95, 18.351], [6.312, 3.282, 14.288], [1.558, 6.402, 15.105], [6.84, 4.771, 16.611], [7.138, 8.122, 14.981], [0.67, 6.366, 16.726], [1.724, 2.557, 18.054], [3.293, 6.229, 14.549], [1.174, 0.908, 17.545], [5.74, 10.212, 14.852], [6.299, 9.152, 16.214]]}, "structure_after_r2SCAN": {"cell_angstrom": [10.5, 10.5, 31.0], "elements": "Si O O O O Si O Si O O O O O O O O Si O O O O Si Si O Si Si Si Si O O O O O O O O O Si O O O Si Si O O O Si O Si Si Si Si O O Si O O O O O O O Si Si O O Si Si O Si O O Hf O O O Hf O O Hf O Hf Hf Hf O O O Hf Hf Hf O O O O O O O O O O O Hf O Hf Hf O O O Hf Hf O Hf O Hf O O O O O Hf Hf O O O O O Hf O O O O Hf Hf O Hf O O O O O O O Hf Hf O O W V O O O O O O V O O W O O O O O O O O O O W O V W O V", "tags": "111110011001101000000000011101110111111111001001100110110110101100000001212111111121211212121212122122221121111111212222212221112212211122221222111111111111111111111111111111", "positions_angstrom": [[1.626, 10.319, 12.02], [5.619, 2.973, 10.626], [8.244, 9.613, 13.1], [7.576, 9.195, 17.538], [4.213, 0.589, 10.428], [8.188, 0.898, 7.092], [1.486, 5.811, 5.443], [2.105, 1.414, 14.456], [3.85, 7.697, 14.263], [5.612, 6.841, 7.44], [10.018, 4.666, 8.702], [10.383, 3.366, 11.207], [7.299, 4.646, 11.88], [2.063, 1.444, 8.063], [8.82, 9.137, 10.567], [3.98, 1.221, 6.114], [5.26, 0.381, 6.685], [0.76, 6.857, 7.758], [5.217, 0.581, 8.286], [10.128, 4.132, 6.196], [8.543, 2.496, 7.419], [6.962, 6.324, 8.238], [1.515, 7.2, 6.352], [6.756, 0.891, 6.28], [4.861, 9.972, 9.394], [0.445, 4.862, 11.388], [9.424, 2.273, 10.534], [7.125, 8.478, 13.416], [9.312, 0.175, 6.118], [3.346, 2.883, 11.772], [9.713, 5.833, 11.8], [1.48, 4.676, 12.603], [3.102, 7.544, 6.566], [0.255, 9.464, 12.26], [1.388, 1.093, 13.028], [3.08, 9.714, 12.425], [6.242, 9.392, 10.015], [8.608, 8.102, 18.176], [1.554, 0.152, 10.404], [10.235, 1.651, 9.284], [6.553, 5.303, 9.49], [4.588, 1.92, 11.3], [1.259, 4.335, 6.156], [4.125, 8.691, 8.701], [1.307, 5.537, 10.157], [7.865, 5.227, 7.373], [2.407, 1.551, 6.433], [5.673, 8.951, 12.824], [8.297, 5.7, 12.582], [0.943, 5.465, 8.58], [9.067, 4.085, 7.451], [7.726, 9.167, 9.397], [9.878, 0.719, 17.819], [0.387, 9.993, 7.982], [9.248, 9.963, 11.893], [6.922, 2.425, 18.311], [1.448, 0.438, 5.737], [8.086, 3.036, 10.006], [8.698, 2.641, 15.697], [7.754, 7.709, 8.671], [9.126, 1.063, 11.575], [8.077, 10.421, 8.437], [6.862, 4.013, 10.463], [2.811, 3.842, 12.977], [0.643, 8.482, 5.8], [5.111, 9.277, 6.361], [0.287, 9.986, 6.359], [4.492, 8.036, 7.244], [2.027, 2.975, 5.699], [0.948, 0.635, 8.983], [1.867, 4.512, 7.66], [2.558, 2.975, 14.326], [8.284, 9.788, 24.143], [2.023, 10.043, 18.136], [4.403, 9.781, 25.629], [0.592, 9.73, 21.738], [10.088, 1.037, 21.56], [1.096, 0.988, 20.006], [8.554, 9.662, 22.041], [2.077, 6.261, 20.365], [10.145, 5.099, 16.755], [4.809, 7.993, 21.536], [0.45, 1.026, 25.24], [2.005, 9.56, 20.201], [7.169, 1.039, 23.86], [8.532, 6.403, 21.762], [4.13, 5.676, 16.01], [5.701, 1.034, 25.253], [7.188, 6.044, 20.16], [3.041, 6.272, 24.149], [3.275, 9.954, 21.82], [1.594, 9.774, 25.667], [5.787, 6.193, 21.719], [4.404, 6.276, 25.631], [3.309, 6.262, 22.026], [1.596, 6.271, 25.668], [6.047, 0.877, 19.952], [6.849, 6.288, 25.681], [1.599, 2.773, 25.667], [0.871, 7.931, 19.983], [4.454, 4.532, 23.666], [0.452, 8.025, 25.244], [4.45, 1.029, 23.668], [0.451, 4.524, 25.243], [2.019, 2.95, 20.184], [5.896, 2.673, 21.841], [4.407, 2.784, 25.622], [3.342, 4.562, 20.072], [7.425, 2.765, 20.436], [9.97, 8.021, 21.518], [3.291, 2.714, 21.966], [4.659, 1.053, 21.583], [0.842, 4.621, 20.018], [9.976, 4.561, 21.536], [9.696, 1.038, 23.656], [5.829, 9.825, 21.879], [9.701, 8.033, 23.66], [4.454, 8.024, 23.671], [9.654, 9.788, 25.614], [5.7, 4.534, 25.255], [8.287, 6.288, 24.149], [6.088, 4.323, 20.039], [7.172, 8.036, 23.863], [6.85, 2.785, 25.675], [6.846, 9.785, 25.672], [0.602, 6.311, 21.856], [4.691, 4.46, 21.558], [6.381, 8.041, 20.166], [1.923, 1.024, 23.852], [9.655, 6.282, 25.622], [0.607, 2.803, 21.698], [8.285, 2.788, 24.144], [3.04, 9.775, 24.15], [8.634, 2.809, 22.074], [7.33, 9.819, 20.47], [5.289, 0.394, 17.279], [9.698, 4.536, 23.66], [1.927, 8.023, 23.859], [7.171, 4.541, 23.865], [1.923, 4.524, 23.854], [3.822, 1.657, 19.633], [9.657, 2.784, 25.616], [5.702, 8.031, 25.258], [3.039, 2.776, 24.145], [3.416, 7.994, 20.088], [5.083, 8.273, 16.755], [7.705, 3.951, 15.259], [5.161, 4.97, 17.228], [1.202, 1.179, 15.784], [3.363, 0.433, 14.646], [8.591, 5.125, 14.088], [8.582, 4.41, 20.086], [8.951, 8.678, 19.685], [3.776, 5.11, 13.376], [4.578, 10.243, 13.486], [7.576, 7.124, 12.654], [1.795, 6.278, 18.09], [5.272, 1.768, 18.34], [4.541, 3.308, 17.535], [9.985, 7.917, 17.23], [8.03, 6.641, 18.419], [8.598, 1.036, 20.231], [5.126, 1.186, 12.678], [5.171, 5.995, 18.437], [6.413, 3.281, 14.37], [1.578, 6.545, 15.231], [6.826, 4.802, 16.7], [7.073, 8.185, 15.017], [0.616, 6.493, 16.822], [1.593, 2.66, 18.147], [3.28, 6.279, 14.624], [1.045, 1.008, 17.65], [5.658, 10.249, 14.891], [6.227, 9.218, 16.261]]}, "notes_on_the_results": {"note": "This is one small cell. Its step scatters from cell to cell by 0.6 to 1.2 V, depending on the layer, so only the mean of many is a prediction. A state's shares are as the DFT code divides it among the atoms, and another division would give other shares. In 26 of the 107 cells in the mean, cutting 3 bonds or fewer would part the two films. The other 81 have a mean shift of −0.27 ± 0.08 V."}, "run_times": ["melt and quench of 2 cells with the learned potential PET-MAD, 64 runs (174 atoms): 2,150 to 5,982 s each on 4 vCPUs (AMD EPYC, Intel Xeon).", "r²SCAN relaxation, 128 runs (174 atoms): 134 to 1,128 s each on 16 vCPUs (AMD EPYC, Intel Xeon).", "HSE06 single point (174 atoms): 727 s on 16 vCPUs (AMD EPYC)."]}